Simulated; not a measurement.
{"formula": "ZnGaAlTe2Se2", "space_group": "C2", "property": "spin–orbit splittings at the band edges", "method": {"name": "r²SCAN with spin–orbit coupling", "program": "dft", "known_error": "In our tests on 11 semiconductors with no atom heavier than tellurium, r²SCAN's split-off energies were typically 5% under the measured ones (in Carrier and Wei, arXiv:cond-mat/0403409), while its gaps are usually too narrow, and its spin splittings have had only one test against measurement (Sakano et al., arXiv:1205.3005)."}, "notes": ["The bands, and so the gap, were made self-consistent with spin–orbit coupling, with no atom moved.", "Coordinates of k are in the reciprocal axes of the conventional cell.", "The remaining notes are on the crystal's structure and ground state.", "The gap in r²SCAN+rVV10 is typically 20 to 30% too narrow, by our tests.", "With spin–orbit coupling a gap in r²SCAN+rVV10 is usually too narrow, so it needn't be nearer the real one than the gap without."], "caution": "Some of these results are doubtful; see the notes after them.", "values": {"r²SCAN_gap_without_the_coupling_eV": 1.89, "r²SCAN_gap_with_the_coupling_eV": 1.75, "valence_top_at": "Γ", "conduction_bottom_at": "zone-boundary point k = (0, 1, 0)", "valence_spin_splitting_meV": 0, "valence_spin_splitting_coefficient_α_eV_Å": 0.19, "conduction_spin_splitting_meV": 0, "conduction_spin_splitting_coefficient_α_eV_Å": 0.2}, "structure": {"cell": {"a": 8.072, "b": 11.269, "c": 5.787, "beta": 133.89}, "sites": [["Zn", "2a", 0, 0, 0], ["Ga", "2b", 0, 0.7364, 0.5], ["Al", "2a", 0, 0.5026, 0], ["Te", "4c", 0.2268, 0.3609, 0.4956], ["Se", "4c", 0.2466, 0.6253, 0.0019]], "relaxed_in": "r²SCAN+rVV10", "starting_structure": "a calculated one from the Open Quantum Materials Database"}, "ground_state": {"method": "r²SCAN+rVV10", "program": "dft", "energy_above_hull_meV_per_atom": 49, "magnetic_order": "none"}, "notes_on_the_results": {"notes": ["Without the coupling, the valence edge at Γ has three levels within 325 meV. With it, the second pair of levels there lies 254 meV lower than the first, and the third 811 meV lower. The closest fit to one threefold level has a split-off energy of 640 meV. That doesn't count as a value, since levels so far apart may be unrelated, and fit by chance.", "Without the coupling, the conduction edge isn't a threefold level that lies clear of the other bands, so it gets no split-off energy.", "Spins at the valence edge: the band's two branches lie within 1 meV of each other. Near Γ they part by 2αk, with a linear coefficient α of 0.19 eV Å along [2 0 −1] and 0.05 across it. The spins keep mostly to one axis, roughly along [1 0 2]. Their component along it makes up 91% of their squared length, with each direction of k weighted by its splitting squared. Rashba's pattern makes up 25% of the spins' squared length, with the same weights.", "Spins at the conduction edge: the band's two branches lie within 1 meV of each other. Near the zone-boundary point k = (0, 1, 0) they part by 2αk, with a linear coefficient α of 0.20 eV Å along [1 0 2] and next to nothing across it. The spins keep mostly to one axis, roughly along [3 0 1]. Their component along it makes up 97% of their squared length, with each direction of k weighted by its splitting squared. Rashba's pattern makes up 40% of the spins' squared length, with the same weights."]}, "run_times": {"this_property": ["r²SCAN single point, 2 runs (7 atoms): 9 s (48 k-points) and 19 s (200 k-points) on 4 vCPUs (AMD EPYC).", "r²SCAN single point with band energies, 2 runs (7 atoms, 48 k-points): 10 s (bands at 20 k-points) and 21 s (bands at 104 k-points) on 4 vCPUs (AMD EPYC).", "r²SCAN+SOC single point with band energies (7 atoms, 48 k-points, with a search for the band edges over many further k-points): 27 s on 16 vCPUs (AMD EPYC).", "Together these used 11 vCPU-minutes."]}}